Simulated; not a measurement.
{"formula": "SrO", "space_group": "P6_3/mmc", "property": "refractive index and optical absorption", "method": {"name": "r²SCAN by independent particles, moved to HSE06's gap, without excitons, local fields, phonons or spin–orbit coupling", "program": "dft", "known_error": "In our tests on 54 crystals with direct gaps over 1.2 eV, it missed the refractive index measured below the gap by 3% on average, while Abbe numbers were about a quarter too high, and absorption near the edge was often only half the measured."}, "notes": ["The onsets rest on HSE06's gap, which is too narrow in such oxides, and leave out excitons, which lower a real edge and so take back some of that error: little of it in MgO, and more than all of it in cubic Li₂O.", "The remaining notes are on the crystal's structure and ground state.", "The gap in r²SCAN is typically 20 to 30% too narrow, by our tests."], "values": {"refractive_index_at_long_wavelengths": 1.87, "electronic_permittivity": 3.49, "refractive_index_at_589_nm": 1.9, "refractive_index_at_589_nm_by_polarisation": {"across c": 1.9, "along c": 1.91}, "birefringence_at_long_wavelengths": 0.002, "birefringence_at_589_nm": 0.007, "abbe_number": 33, "onset_of_direct_absorption_at_1_per_μm_eV": 4.6, "onset_above_band_gap_eV": 0.08, "onset_of_direct_absorption_at_10_per_μm_eV": 4.94, "direct_absorption_at_589_nm_per_μm": 0, "efficiency_of_an_ideal_solar_cell_0.5_μm_thick_by_direct_absorption_percent": 0.0}, "measured": ["Measured on SrO (Fm-3m): electronic permittivity 3.46.", "Measured on SrO (Fm-3m): electronic permittivity 3.31 (square of refractive index, labelled sodium D line).", "Measured on SrO (Fm-3m): electronic permittivity 3.31 (square of refractive index).", "Measured on SrO (Fm-3m): refractive index 1.87 (average index).", "Measured on SrO (Fm-3m): refractive index 1.87 (at 589.3 nm, 293 K).", "Measured on SrO (rock-salt, Fm-3m): refractive index 1.87 (at 589 nm).", "Measured on SrO (rock-salt, Fm-3m): refractive index 1.88 (at 535 nm).", "Measured on SrO (Fm-3m): refractive index 1.871 (at 589 nm).", "Measured on SrO (rock-salt, Fm-3m): refractive index 1.856 (at 656 nm)."], "structure": {"cell": {"a": 3.547, "c": 6.209}, "sites": [["Sr", "2c", "1/3", "2/3", 0.25], ["O", "2a", 0, 0, 0]], "relaxed_in": "r²SCAN", "starting_structure": "a calculated one from the Open Quantum Materials Database"}, "ground_state": {"method": "r²SCAN", "program": "dft", "energy_above_hull_meV_per_atom": 91, "magnetic_order": "none"}, "notes_on_the_results": {"notes": ["Every transition is moved up by 0.84 eV, which makes the least direct gap 4.53 eV, as in HSE06. That is also its band gap.", "The transition across r²SCAN's least direct gap, at Γ, is allowed: its Kane energy 2|p|²/m is 1.98 eV, as a mean over polarisations (0.00 across c and 5.9 along c).", "Some polarisation reaches 1 per μm at 4.55 eV, and at 4.94 eV all of them do, a spread of 0.39 eV. By axis, it is first reached at 4.94 eV across c and 4.55 eV along c.", "Up to 12 eV, the mean ε₂, smoothed by 0.1 eV, has peaks of 5.3 at 7.0 eV, 5.6 at 9.0 eV and 3.7 at 11.7 eV.", "The remaining notes are on the crystal's structure and ground state.", "The crystal lies 91 meV per atom above another structure of this formula, a measured one (COD 7200689) in space group Fm-3m."]}, "run_times": {"this_property": ["HSE06 single point with band energies (4 atoms, 81 k-points, bands at 1 k-point): 5 s on 16 vCPUs (AMD EPYC).", "r²SCAN single point with independent-particle optics (4 atoms, 320 k-points, 41 bands, k·p interpolation between the k-points): 16 s on 4 vCPUs (AMD EPYC).", "r²SCAN single point with independent-particle optics (4 atoms, 320 k-points, 1 k-point for the optics, 19 empty bands): 3 s on 4 vCPUs (AMD EPYC).", "Together these used 2.6 vCPU-minutes."]}}